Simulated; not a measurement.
{"formula": "Y4BiPTe2", "space_group": "P2/m", "property": "orbital make-up of the electronic states", "method": {"name": "r²SCAN+rVV10, with Löwdin's projections of the states", "program": "our DFT code", "known_error": "In our tests on 61 crystals, our DFT code and VASP agreed within 0.05 eV on a centre and 1 point on a share nine times in ten, but another choice of orbitals often changes a share by 10 to 60% of itself, and typically moves a centre by 0.1 eV, or by 0.3 for an early metal's d and 0.7 for a metal's p."}, "notes": ["Our DFT code projects the states on free atoms' orbitals, made orthogonal by Löwdin's method, and our own script averages over energy, so counts and shares are approximate.", "A shell's centre is the mean energy of the middle 80% of its filled states, over all its element's atoms, and its marks are the means around their 10% and 90% points. Its count includes its share of the bonds, so a formally empty shell has one too.", "Energies are from the Fermi level, and states are counted down to −17 eV. A shell may have gaps between its marks, so its centre is a mean and needn't be a level. Weight in a distant band can pull a mark far out, and the centre too.", "Densities of states are of both spins, and are converged to about 5%, except beside narrow peaks and in dips. Those at the Fermi level are averaged over about 0.1 eV, so beside a steep edge they take in its tail.", "The rest of the states lies in shells that aren't named, such as most elements' outer s, or in no orbital, as between the atoms. Most metals' empty p shells aren't projected on, so their neighbours' counts and shares take in part of that weight.", "The d shell of Y is wide enough to take in part of the neighbours' states, so its weight in the filled states and at the Fermi level can be too high.", "These states are calculated without spin–orbit coupling, which would split Bi 6p and Te 5p."], "values": {"filled_shells": {"Y 4d": {"electrons_per_atom": 2.1, "centre_eV": null, "lower_mark_eV": null, "upper_mark_eV": -0.3}, "Bi 6s": {"electrons_per_atom": 1.5, "centre_eV": -11.48, "lower_mark_eV": -11.7, "upper_mark_eV": -11.0}, "Bi 6p": {"electrons_per_atom": 3.8, "centre_eV": -2.85, "lower_mark_eV": -4.5, "upper_mark_eV": -1.9}, "P 3p": {"electrons_per_atom": 4.0, "centre_eV": -3.42, "lower_mark_eV": -4.6, "upper_mark_eV": -2.6}, "Te 5s": {"electrons_per_atom": 1.6, "centre_eV": -12.43, "lower_mark_eV": -13.0, "upper_mark_eV": -11.7}, "Te 5p": {"electrons_per_atom": 4.6, "centre_eV": -4.09, "lower_mark_eV": -5.3, "upper_mark_eV": -2.6}}, "states_at_the_fermi_level_per_eV_per_atom": 0.41, "mean_states_per_eV_per_atom_in_ranges_from_the_fermi_level": {"−1.5 to 0 eV": 0.18, "−0.3 to 0 eV": 0.4, "0 to 0.3 eV": 0.36, "0 to 1.5 eV": 0.52}, "shares_at_the_fermi_level_percent": {"Y 4d": 83, "Te 5p": 5, "Bi 6p": 3, "P 3p": 2, "the rest": 6}, "states_at_the_fermi_level_per_eV_per_atom_of_its_element": {"Y 4d": 0.69, "Bi 6s": 0.005, "Bi 6p": 0.098, "P 3p": 0.057, "Te 5s": 0.004, "Te 5p": 0.088}}, "structure": {"cell": {"a": 7.464, "b": 4.253, "c": 7.456, "beta": 109}, "sites": [["Y", "2m", 0.2188, 0, 0.7201], ["Y", "2n", 0.2303, 0.5, 0.2662], ["Bi", "1a", 0, 0, 0], ["P", "1f", 0, 0.5, 0.5], ["Te", "1e", 0.5, 0.5, 0], ["Te", "1g", 0.5, 0, 0.5]], "relaxed_in": "r²SCAN+rVV10", "starting_structure": "a calculated one from the Alexandria database"}, "ground_state": {"method": "r²SCAN+rVV10", "program": "our DFT code", "energy_above_hull_meV_per_atom": 42, "magnetic_order": "none"}, "notes_on_the_results": {"notes": ["Part of Y 4d lies far down, among the s bands, which pull its lower mark down to −8.9 eV, and can pull its centre too, which comes out at −3.24 eV, so neither is given as a value.", "Within 1.5 eV of the Fermi level the density of states, per eV and atom and averaged over about 0.1 eV, is highest (0.92) at the upper end of that range. Within 1.5 eV of the Fermi level it is lowest (0.031) at −1.20 eV."]}, "run_times": {"this_property": ["Our DFT code, r²SCAN+rVV10 single point with density of states (8 atoms, 200 k-points, 1,600-point k-mesh for the density of states): 49 s on 16 vCPUs (AMD EPYC)."]}}